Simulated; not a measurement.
{"formula": "BaAg6Se4", "space_group": "I4/mmm", "property": "electronic permittivity and Born charges", "method": {"name": "HSE06 perturbation theory, with the ions held, on the structure from r²SCAN", "program": "dft", "known_error": "In our tests of HSE06 on 19 crystals without moments, the electronic permittivity was typically 2% from the measured one, and at worst 35% too low."}, "notes": ["HSE06, or a U, can also open a gap in a crystal that is really a metal, and an insulator's response then doesn't apply to it.", "The structure's stability wasn't tested in HSE06.", "The remaining notes are on the crystal's structure and ground state.", "r²SCAN puts Cu's and Ag's filled d levels too high, so such a compound's gap is typically 0.6 to 1.1 eV too narrow, and can close."], "caution": "Some of these results are doubtful; see the notes after them.", "structure": {"cell": {"a": 4.25, "c": 28.336}, "sites": [["Ag", "4d", 0, 0.5, 0.25], ["Ag", "8g", 0, 0.5, 0.124], ["Ba", "2a", 0, 0, 0], ["Se", "4e", 0, 0, 0.1874], ["Se", "4e", 0, 0, 0.4385]], "relaxed_in": "r²SCAN", "starting_structure": "a calculated one from the Alexandria database"}, "values": {"electronic_permittivity": null, "refractive_index": null, "principal_refractive_indices": null, "birefringence": null, "reflectance_below_the_gap": null, "electronic_polarisability_Å3_per_formula_unit": null, "electronic_permittivity_tensor": null, "born_charges_e": null}, "ground_state": {"method": "r²SCAN", "program": "dft", "energy_above_hull_meV_per_atom": 42, "magnetic_order": "none"}, "notes_on_the_results": {"notes": ["The numbers that follow are only as calculated, and are too unsure to count as results. The response to a field didn't converge with the k-points of our usual mesh, and no finer one was run. In HSE06 the least direct gap is under our limit of 0.3 eV, below which the response to a field may not be converged.", "Electronic permittivity ε∞, with the ions held: 10.33 in the plane of a and b and 9.75 along c, with a mean of 10.13. Well below the gap and above the vibrations, the mean gives a refractive index of 3.183, and the birefringence is 0.091, with the lower index for a field along c.", "Born charges in e, as means over directions: Ag1 +1.84 (principal values +1.56, +1.98 and +1.98), Ag2 +1.58 (principal values +1.36, +1.48 and +1.89), Ba +3.52 (principal values +3.16, +3.16 and +4.22), Se1 −3.41, Se2 −3.34.", "The crystal has no gap in r²SCAN, and a separate run found one of 0.21 eV in HSE06.", "Where the gap without exact exchange is narrow or closed, as it is here, HSE06's electronic permittivity can be far off."]}, "run_times": {"this_property": ["HSE06 single point (11 atoms, 49 k-points): 21 s on 16 vCPUs (AMD EPYC).", "HSE06 DFPT permittivity and Born charges with their ground state (11 atoms, 49 k-points): 19 min on 32 vCPUs (AMD EPYC).", "Together these used 10 vCPU-hours."]}}